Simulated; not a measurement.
{"material": "amorphous SiO₂/largely crystalline HfO₂ with an oxide layer of In, at 3.6×10¹⁴ cations/cm²", "family": "thinner and thicker dipole layers between amorphous silica and largely crystalline hafnia", "design": {"dopant": "In", "codopant": null, "share": 50, "cations": 4}, "added_cations_1e14_per_cm2": {"In": 3.63}, "method": "Learned potentials made this structure. NEP89 quenched the two films, and PET-MAD relaxed them, and then, with every mass set to 25 u, melted the middle of the stack at 5000 K, held it at 3200 K for 4.5 ps, cooled it to 1400 K in 9 ps and then to 100 K, and relaxed it. r²SCAN at 500 eV (PAW, Γ point, dipole correction) then relaxed it for up to 12 steps, towards 0.12 eV/Å. Atoms tagged 0 stayed where the potentials put them, and those tagged 2 moved as one body. The undoped stacks' and crystalline oxides' values were calculated beforehand in the DFT code, with the same PAW files. A threshold shift is the vacuum step of a blank, which is the same stack with a layer of HfO₂, less this stack's. The blank's layer has as many cations as this one. What HSE06 adds to the blank is taken from a blank with eight. No cell was tested for whether bonds still join the silica to the hafnia.", "check_against_measurements": "At this dose the method failed its check. With La, Al and Y, mean shifts from the blank were 0.165 V off, where predicting no shift gives 0.166, though the three came out in the measured order. From the stack with no layer, which wasn't the check's zero, they were 0.05 V off. The measured values were interpolated or scaled from other doses, and the other elements and quantities are unchecked at this one. No measured shift was compared for In.", "limits": "There is no silicon channel, gate metal or fixed charge, and the layer was put at the interface by hand. The potentials have no explicit long-range electrostatics. PET-MAD's energies favour large dipoles more than r²SCAN's do, so it probably exaggerates differences between layers. The slab's free faces can set its gap. The melt's height is fixed by an assumed volume for each oxide, which the added thickness mostly repeats.", "note": "This is one small glass. Its step scatters from glass to glass by 0.6 to 1.2 V, depending on the layer, so only the mean of many is a prediction. A state's shares are as the DFT code divides it among the atoms, and another division would give other shares.", "zero_of_the_shifts": "The blank only adds HfO₂ to HfO₂, which should shift nothing, yet its vacuum step lies 0.21 ± 0.05 V from that of the stack with no layer, for an unknown cause. So the zero of these shifts is unsure by about that much, and those from the blank were mostly more negative than the measured ones. This layer's mean shift is negative from the blank and positive from the stack with no layer, so the calculation doesn't show which way it moves a threshold.", "threshold_shift_of_all_cells_V": {"mean": -0.152, "standard_error": 0.062, "cells": 127, "mean_from_the_stack_with_no_layer": 0.06}, "r2SCAN": {"vacuum_step_hafnia_less_silica_eV": -0.353, "slab_gap_eV": 3.283, "highest_filled_state_shares": {"Si": 0.0, "O": 0.95, "Hf": 0.05, "In": 0.0}, "lowest_empty_state_shares": {"Si": 0.15, "O": 0.55, "Hf": 0.03, "In": 0.27}, "threshold_shift_V": -1.178, "largest_force_left_eV_per_angstrom": 0.385, "dopants": {"In": {"effective_coordination_number": 4.69, "oxygen_bond_angstrom": 2.107, "share_of_its_oxygens_on_Si": 0.39, "share_of_its_oxygens_on_Hf": 0.83}}, "Si_O_Si_bridges": 40, "oxygens_on_one_Si": 15, "O_O_bonds": 0}, "structure_from_the_learned_potentials": {"cell_angstrom": [10.5, 10.5, 28.0], "elements": "Si O O Si O O O O O O O O O O Si O O O O Si O Si O Si O O O Si O O Si O Si Si O O O O O Si O O Si Si Si Si Si O O O O O O Si Si O O O Si Si Si Si O O O O O O Si Si O O O O Hf O O Hf Hf O O Hf O O O O O Hf Hf O O Hf Hf O O Hf O O O O O Hf O O O Hf Hf Hf O O Hf O O O Hf O O O O O O O O Hf O Hf Hf Hf Hf O O O O O O O O Hf Hf Hf Hf O O O O O O O O O In In In In", "tags": "1001111100110100100000001010110110011001000101000001100100111100111110012212212222211111122211212111212122211212122211221122112121112212122211111111111111", "positions_angstrom": [[5.062, 4.393, 9.6], [6.033, 1.217, 6.432], [3.886, 8.082, 8.748], [1.099, 7.874, 13.081], [0.995, 9.27, 12.206], [1.046, 6.653, 11.995], [9.963, 0.098, 10.273], [3.617, 4.383, 10.267], [4.447, 2.524, 8.158], [1.002, 2.716, 5.395], [7.34, 9.708, 14.529], [6.587, 0.613, 12.008], [8.086, 0.843, 8.117], [1.402, 7.798, 9.793], [3.244, 1.565, 8.688], [6.092, 9.52, 7.964], [10.47, 5.58, 9.715], [9.304, 9.105, 8.166], [6.905, 5.936, 6.16], [1.547, 9.244, 5.999], [5.449, 5.414, 8.411], [9.769, 4.477, 8.627], [0.288, 3.91, 7.527], [2.596, 6.413, 6.122], [6.764, 8.454, 12.267], [10.462, 9.365, 5.719], [7.638, 9.657, 10.105], [6.982, 0.121, 7.134], [5.026, 8.516, 14.164], [6.198, 3.839, 10.483], [2.14, 1.703, 6.01], [5.746, 1.928, 14.213], [3.696, 8.048, 14.92], [4.805, 9.402, 8.935], [7.857, 9.764, 6.066], [9.052, 3.339, 9.458], [1.413, 3.592, 11.74], [8.753, 5.523, 7.937], [1.642, 5.239, 5.524], [1.541, 1.21, 15.039], [5.622, 3.816, 6.259], [9.032, 7.354, 6.103], [8.516, 5.862, 6.373], [6.541, 9.696, 11.271], [4.952, 2.414, 6.608], [10.017, 9.557, 11.57], [9.152, 8.893, 6.531], [4.192, 6.049, 6.102], [2.104, 0.169, 5.458], [2.278, 7.878, 5.417], [9.487, 4.816, 5.512], [2.874, 1.954, 10.192], [9.622, 8.047, 10.959], [5.515, 5.344, 6.775], [2.284, 7.912, 8.499], [5.134, 9.505, 10.494], [2.138, 6.531, 7.677], [2.01, 1.713, 7.646], [8.795, 10.26, 9.18], [0.272, 6.922, 10.578], [2.864, 3.204, 11.242], [4.203, 2.33, 13.992], [3.814, 0.082, 8.526], [1.738, 9.137, 7.602], [8.676, 2.623, 12.785], [9.175, 10.176, 12.844], [1.045, 5.384, 14.164], [4.061, 3.516, 15.127], [6.619, 8.352, 13.884], [0.465, 4.179, 5.937], [3.65, 2.209, 5.66], [3.473, 9.018, 16.201], [7.315, 10.021, 22.539], [2.067, 3.01, 22.556], [7.79, 8.249, 18.094], [2.067, 10.015, 22.544], [4.51, 6.507, 22.605], [4.834, 10.128, 17.359], [5.94, 3.01, 21.065], [9.754, 3.014, 22.602], [7.314, 3.018, 22.532], [0.694, 10.016, 21.072], [9.756, 6.517, 22.596], [8.551, 6.35, 18.012], [8.666, 2.982, 17.85], [8.958, 1.232, 15.35], [3.761, 4.43, 17.575], [0.008, 4.078, 13.135], [4.974, 6.362, 17.327], [2.067, 6.517, 22.555], [4.511, 3.005, 22.6], [0.696, 3.016, 21.081], [1.954, 4.915, 18.502], [6.13, 6.314, 18.976], [10.08, 4.765, 20.787], [5.128, 2.998, 17.004], [2.103, 8.263, 20.593], [0.859, 10.061, 18.891], [0.865, 10.278, 14.878], [3.785, 1.547, 17.417], [7.351, 8.264, 20.587], [7.543, 4.754, 18.471], [10.078, 8.266, 20.781], [0.84, 6.521, 18.964], [2.106, 4.768, 20.599], [8.609, 8.265, 22.169], [3.359, 1.258, 22.178], [7.53, 1.169, 18.455], [0.744, 2.523, 14.448], [7.353, 4.773, 20.583], [2.065, 1.135, 18.486], [4.51, 10.008, 22.603], [8.965, 8.254, 16.328], [9.756, 10.015, 22.595], [8.606, 1.265, 22.166], [7.35, 1.266, 20.581], [1.235, 2.99, 18.997], [3.251, 6.723, 18.215], [10.079, 1.268, 20.782], [4.823, 1.258, 20.781], [3.405, 9.956, 18.682], [6.288, 4.76, 16.85], [4.828, 4.761, 20.79], [3.359, 8.257, 22.178], [6.14, 3.014, 18.873], [9.463, 9.687, 14.946], [8.606, 4.765, 22.17], [9.999, 2.936, 16.248], [5.941, 10.011, 21.07], [0.995, 4.412, 16.793], [6.136, 10.13, 18.946], [6.248, 1.206, 16.89], [2.103, 1.27, 20.593], [4.827, 8.259, 20.787], [3.847, 2.876, 12.502], [7.316, 6.516, 22.549], [7.204, 6.974, 14.432], [0.697, 6.516, 21.078], [5.946, 6.511, 21.075], [3.362, 4.758, 22.183], [7.562, 1.203, 13.62], [3.916, 6.501, 15.491], [5.974, 8.224, 17.128], [10.28, 7.883, 14.08], [9.18, 5.206, 12.253], [2.471, 7.927, 13.901], [9.24, 4.37, 15.128], [8.604, 10.088, 18.153], [1.196, 1.569, 16.639], [3.079, 1.226, 14.476], [8.119, 3.84, 11.187], [2.018, 8.336, 18.502], [2.523, 4.882, 15.381], [9.053, 6.437, 15.096]]}, "structure_after_r2SCAN": {"cell_angstrom": [10.5, 10.5, 28.0], "elements": "Si O O Si O O O O O O O O O O Si O O O O Si O Si O Si O O O Si O O Si O Si Si O O O O O Si O O Si Si Si Si Si O O O O O O Si Si O O O Si Si Si Si O O O O O O Si Si O O O O Hf O O Hf Hf O O Hf O O O O O Hf Hf O O Hf Hf O O Hf O O O O O Hf O O O Hf Hf Hf O O Hf O O O Hf O O O O O O O O Hf O Hf Hf Hf Hf O O O O O O O O Hf Hf Hf Hf O O O O O O O O O In In In In", "tags": "1001111100110100100000001010110110011001000101000001100100111100111110012212212222211111122211212111212122211212122211221122112121112212122211111111111111", "positions_angstrom": [[5.133, 4.348, 9.582], [6.033, 1.217, 6.432], [3.886, 8.082, 8.748], [1.202, 7.832, 13.025], [1.095, 9.229, 12.151], [1.157, 6.612, 11.935], [9.999, 0.05, 10.268], [3.726, 4.3, 10.318], [4.447, 2.524, 8.158], [1.002, 2.716, 5.395], [7.568, 9.319, 14.517], [6.588, 0.444, 12.185], [8.086, 0.843, 8.117], [1.382, 7.806, 9.766], [3.244, 1.565, 8.688], [6.092, 9.52, 7.964], [10.466, 5.551, 9.734], [9.304, 9.105, 8.166], [6.905, 5.936, 6.16], [1.547, 9.244, 5.999], [5.449, 5.414, 8.411], [9.769, 4.477, 8.627], [0.288, 3.91, 7.527], [2.596, 6.413, 6.122], [6.756, 8.294, 12.179], [10.462, 9.365, 5.719], [7.645, 9.684, 10.132], [6.982, 0.121, 7.134], [5.166, 8.364, 14.221], [6.311, 3.782, 10.393], [2.14, 1.703, 6.01], [5.885, 1.704, 14.394], [3.83, 7.726, 14.849], [4.805, 9.402, 8.935], [7.857, 9.764, 6.066], [9.092, 3.324, 9.478], [1.626, 3.464, 11.84], [8.753, 5.523, 7.937], [1.642, 5.239, 5.524], [1.747, 0.748, 14.844], [5.622, 3.816, 6.259], [9.032, 7.354, 6.103], [8.516, 5.862, 6.373], [6.543, 9.624, 11.295], [4.952, 2.414, 6.608], [10.085, 9.506, 11.572], [9.152, 8.893, 6.531], [4.192, 6.049, 6.102], [2.104, 0.169, 5.458], [2.278, 7.878, 5.417], [9.487, 4.816, 5.512], [2.89, 1.882, 10.194], [9.656, 7.993, 10.987], [5.515, 5.344, 6.775], [2.284, 7.912, 8.499], [5.141, 9.509, 10.492], [2.138, 6.531, 7.677], [2.01, 1.713, 7.646], [8.804, 10.256, 9.192], [0.315, 6.89, 10.576], [3.042, 3.077, 11.269], [4.351, 1.998, 13.893], [3.814, 0.082, 8.526], [1.738, 9.137, 7.602], [8.772, 2.395, 12.696], [9.26, 10.098, 12.84], [1.03, 5.129, 14.028], [4.069, 3.174, 14.987], [6.726, 8.077, 13.795], [0.465, 4.179, 5.937], [3.65, 2.209, 5.66], [3.57, 8.544, 16.225], [7.796, 9.47, 22.271], [2.548, 2.459, 22.289], [8.092, 7.672, 17.878], [2.548, 9.464, 22.277], [4.992, 5.956, 22.338], [5.262, 9.58, 17.194], [6.421, 2.46, 20.797], [10.236, 2.463, 22.335], [7.796, 2.467, 22.265], [1.176, 9.465, 20.805], [10.237, 5.967, 22.329], [8.972, 5.876, 18.113], [9.138, 2.489, 17.787], [9.153, 0.923, 15.353], [4.29, 3.862, 17.463], [0.091, 3.63, 13.146], [5.372, 5.755, 17.025], [2.548, 5.967, 22.287], [4.992, 2.454, 22.333], [1.178, 2.466, 20.814], [2.462, 4.392, 18.269], [6.496, 5.775, 18.683], [10.561, 4.214, 20.519], [5.524, 2.454, 16.647], [2.584, 7.712, 20.325], [1.33, 9.533, 18.595], [0.987, 9.845, 14.818], [4.184, 0.979, 17.075], [7.832, 7.714, 20.32], [7.953, 4.242, 18.226], [10.559, 7.716, 20.513], [1.339, 5.994, 18.71], [2.587, 4.217, 20.332], [9.09, 7.715, 21.902], [3.84, 0.707, 21.91], [7.981, 0.677, 18.141], [0.923, 2.063, 14.262], [7.834, 4.222, 20.316], [2.526, 0.618, 18.229], [4.991, 9.457, 22.335], [9.068, 7.463, 16.084], [10.237, 9.465, 22.328], [9.087, 0.714, 21.899], [7.831, 0.715, 20.313], [1.677, 2.453, 18.73], [3.711, 6.162, 17.976], [10.56, 0.718, 20.515], [5.304, 0.708, 20.514], [3.947, 9.491, 18.596], [6.726, 4.208, 16.542], [5.31, 4.211, 20.522], [3.84, 7.706, 21.911], [6.603, 2.432, 18.579], [9.566, 9.28, 15.236], [9.088, 4.214, 21.902], [10.408, 2.551, 16.203], [6.422, 9.46, 20.803], [1.418, 3.984, 16.572], [6.738, 9.516, 18.671], [6.644, 0.642, 16.689], [2.584, 0.719, 20.325], [5.308, 7.708, 20.52], [4.112, 2.629, 12.404], [7.798, 5.966, 22.281], [7.22, 6.598, 14.14], [1.178, 5.965, 20.81], [6.427, 5.961, 20.808], [3.843, 4.208, 21.915], [7.843, 0.913, 13.675], [4.116, 6.14, 15.24], [6.26, 7.669, 16.888], [10.35, 7.718, 13.943], [9.256, 5.004, 12.459], [2.598, 7.716, 13.824], [9.516, 3.889, 15.075], [9.017, 9.585, 17.386], [1.564, 1.154, 16.439], [3.253, 0.802, 14.185], [8.169, 3.756, 11.235], [2.521, 7.821, 18.224], [2.652, 4.652, 15.039], [9.167, 5.982, 14.475]]}, "run_times": ["melt and quench of 2 cells with the learned potential PET-MAD, 64 runs (154 atoms): 1,990 to 5,156 s each on 4 vCPUs (AMD EPYC, Intel Xeon).", "r²SCAN relaxation, 127 runs (154 atoms): 94 to 569 s each on 16 vCPUs (AMD EPYC, Intel Xeon).", "HSE06 single point, 4 runs (154 atoms): 332 to 412 s each on 16 vCPUs (AMD EPYC)."]}